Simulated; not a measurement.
{"formula": "Bi3InTa4O16", "space_group": "P1", "property": "refractive index and optical absorption", "method": {"name": "r²SCAN with spin–orbit coupling, by independent particles, with the shift that would give HSE06's gap without the coupling, and without excitons, local fields or phonons", "program": "dft", "known_error": "In our tests it missed 15 measured gaps of compounds of Tl, Pb or Bi by 0.4 eV on average, mostly too low, and eight refractive indices were 4% too high."}, "notes": ["Each transition is smeared by 0.1 eV, which limits how well an onset is placed.", "The onsets share the error of HSE06's gap. In our tests on 35 oxides of early transition metals to which it gave over 4 eV, HSE06's gap was always wider than the measured one, mostly an edge of absorption, by 1.0 eV on average.", "The remaining notes are on the crystal's structure and ground state.", "With spin–orbit coupling a gap in r²SCAN is usually too narrow, so it needn't be nearer the real one than the gap without."], "structure": {"cell": {"a": 5.472, "b": 7.705, "c": 7.649, "alpha": 101.53, "beta": 92.48, "gamma": 90.76}, "sites": [["Bi", "1a", 0, 0, 0], ["Bi", "1a", 0.0399, 0.4874, 0.9434], ["Bi", "1a", 0.5339, 0.7375, 0.7045], ["In", "1a", 0.5663, 0.2466, 0.6493], ["Ta", "1a", 0.0381, 0.938, 0.5003], ["Ta", "1a", 0.0585, 0.4324, 0.4807], ["Ta", "1a", 0.503, 0.8035, 0.1697], ["Ta", "1a", 0.5316, 0.303, 0.1474], ["O", "1a", 0.1329, 0.675, 0.5012], ["O", "1a", 0.192, 0.8975, 0.2681], ["O", "1a", 0.2404, 0.2465, 0.995], ["O", "1a", 0.2803, 0.8009, 0.9305], ["O", "1a", 0.2771, 0.4327, 0.7117], ["O", "1a", 0.347, 0.0137, 0.6253], ["O", "1a", 0.3628, 0.3231, 0.3829], ["O", "1a", 0.4224, 0.558, 0.1527], ["O", "1a", 0.5867, 0.0624, 0.1553], ["O", "1a", 0.7207, 0.8275, 0.3706], ["O", "1a", 0.7168, 0.2862, 0.9218], ["O", "1a", 0.7372, 0.7479, 0.9792], ["O", "1a", 0.8029, 0.4847, 0.6606], ["O", "1a", 0.8545, 0.4011, 0.2671], ["O", "1a", 0.8653, 0.928, 0.7198], ["O", "1a", 0.9151, 0.1717, 0.5035]], "relaxed_in": "r²SCAN", "starting_structure": "a calculated one from the Materials Project"}, "values": {"refractive_index_at_long_wavelengths": 2.29, "electronic_permittivity": 5.26, "refractive_index_at_589_nm": 2.38, "refractive_index_at_589_nm_by_polarisation": {"nearly perpendicular to the ab plane": 2.35, "at 3° from b": 2.36, "nearly perpendicular to the bc plane": 2.43}, "birefringence_at_long_wavelengths": 0.07, "birefringence_at_589_nm": 0.078, "abbe_number": 21, "onset_of_direct_absorption_at_1_per_μm_eV": 4.04, "onset_above_band_gap_eV": 0.12, "onset_of_direct_absorption_at_10_per_μm_eV": 4.38, "direct_absorption_at_589_nm_per_μm": 0, "efficiency_of_an_ideal_solar_cell_0.5_μm_thick_by_direct_absorption_percent": 0.0}, "ground_state": {"method": "r²SCAN", "program": "dft", "energy_above_hull_meV_per_atom": 29, "magnetic_order": "none"}, "notes_on_the_results": {"notes": ["Every transition is moved up by 0.81 eV, which without the coupling would make the least direct gap 4.31 eV, as in HSE06. The coupling narrows r²SCAN's least direct gap by 0.34 eV, to 3.17 eV, which the shift makes 3.97 eV. It narrows r²SCAN's band gap by 0.26 eV, and the same change turns the 4.18 eV in HSE06 into 3.92 eV.", "The polarisations' onsets lie close together: their spread, from where one reaches 1 per μm to where all do, is 0.05 eV.", "Up to 11 eV, the mean ε₂, smoothed, has a peak of 8.1 at 6.2 eV.", "Without the coupling, by the same functional and shift, absorption would reach 1 per μm at 4.31 eV, which is 0.13 eV above its band gap of 4.18 eV; the index at 589 nm would be 2.34; the Abbe number would be 23.8; a film's efficiency would be 0.0%.", "The remaining notes are on the crystal's structure and ground state.", "Without spin–orbit coupling, a wide gap in r²SCAN of an oxide of Bi is typically within about 10% of the measured edge of absorption."]}, "run_times": {"this_property": ["r²SCAN single point (24 atoms, 36 k-points): 31 s on 4 vCPUs (AMD EPYC).", "HSE06 single point with band energies (24 atoms, 18 k-points, bands at 8 k-points): 60 s on 16 vCPUs (AMD EPYC).", "r²SCAN+SOC single point with band energies (24 atoms, 36 k-points, with a search for the band edges over many further k-points): 42 s on 16 vCPUs (AMD EPYC).", "r²SCAN+SOC single point with independent-particle optics (24 atoms, 48 k-points, 384-point k-mesh for the optics, 180 empty bands): 35 min on 32 vCPUs (AMD EPYC).", "r²SCAN single point with independent-particle optics, 2 runs (24 atoms, 90 empty bands): 4.8 min (48 k-points, 384-point k-mesh for the optics) and 5.6 min (54 k-points) on 16 vCPUs (AMD EPYC).", "Together these used 22 vCPU-hours."]}}